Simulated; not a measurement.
{"formula": "Sb2TeI", "space_group": "R-3m", "property": "Bader charges", "method": {"name": "r²SCAN+rVV10, with Bader's analysis of the density", "program": "our DFT code", "known_error": "In our tests on over 100 crystals, our DFT code's and VASP's mean charges of an element differed by 0.01 e in the median, and by about 0.3 e at most, in perchlorates, where our DFT code's match a calculation with all the electrons."}, "notes": ["Sites are numbered by element in the order of the structure's list, and are given only where an element's atoms differ by 0.05 e or more.", "A Bader charge is not an oxidation state: in a salt it's usually smaller, and in an alloy it also counts how the atoms share the space.", "Our own script averages the atoms' charges, and gives any maximum of the density on a bond between two like atoms of a non-metal or metalloid to those atoms.", "The values leave out spin–orbit coupling.", "The remaining notes are on the crystal's structure and ground state.", "The ground state's two gaps alone don't show whether spin–orbit coupling has inverted the bands.", "Without spin–orbit coupling, a narrow gap in r²SCAN+rVV10 of a compound of Sb, Te, Hg or Tl can be too wide as well as too narrow.", "With spin–orbit coupling a gap in r²SCAN+rVV10 is usually too narrow, unless the bands are inverted, so it needn't be nearer the real one than the gap without."], "caution": "The crystal's structure or ground state is in some doubt; see the notes after the results.", "structure": {"cell": {"a": 4.233, "c": 55.56}, "sites": [["Sb", "6c", 0, 0, 0.0588], ["Sb", "6c", 0, 0, 0.1807], ["Te", "6c", 0, 0, 0.305], ["I", "6c", 0, 0, 0.4293]], "relaxed_in": "r²SCAN+rVV10", "starting_structure": "a calculated one, made by putting other elements into a structure from the Materials Project or the Crystallography Open Database and relaxing it with the learned potential PET-OMat"}, "values": {"mean_charges_e": {"Sb": 0.39, "Te": -0.38, "I": -0.39}, "charges_of_unlike_sites_e": {"Sb1": 0.74, "Sb2": 0.03}, "mean_basin_volumes_Å3": {"Sb": 30.8, "Te": 39.8, "I": 42.3}}, "ground_state": {"method": "r²SCAN+rVV10", "program": "our DFT code", "energy_above_hull_meV_per_atom": 25, "magnetic_order": "none"}, "notes_on_the_results": {"notes": ["The remaining notes are on the crystal's structure and ground state.", "The crystal's relaxation moved far from the starting structure."]}, "run_times": {"this_property": ["Our DFT code, r²SCAN+rVV10 single point with Bader charges (8 atoms, 169 k-points): 38 s on 4 vCPUs (Intel Xeon)."]}}